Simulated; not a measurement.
{"step": "NH3* → NH2* + H*", "covered_by": "acac*, 3 in the cell, or 1.8 a nm²", "abbreviations": {"acac": "acetylacetonate, C5H7O2"}, "face": "Ru(10-15)", "about": "Part of a network of reactions for the thermal atomic layer deposition of Ru on itself. The slab was cut from the crystal at rev-vdW-DF2's lattice (a = 2.711, c = 4.276 Å), and is 7.2 Å thick, with its lowest 50% of atoms held. It has narrow (0001) terraces, between steps of both close-packed sorts. In rev-vdW-DF2's tests of this slab with Cl, CO and an adatom, a finer k-mesh than the energies' moved an energy of adsorption by up to 0.01 eV (0.6%), a wider cell (where the site was the same) by 0.01 eV (0.6%), and more held layers by 0.13 eV (7.0%), where the percentages are of those energies' mean size.", "method": "Plane-wave PAW DFT in our DFT code. rev-vdW-DF2 made the structures and vibrations, from starts that learned potentials proposed, and r²SCAN+rVV10, optB88-vdW and RPBE are single points on those structures. optB88-vdW is close kin to rev-vdW-DF2, so their agreement shows little. RPBE has no dispersion, so it binds large fragments too weakly, to the slab and to each other. A star marks what is adsorbed. Energies are electronic, with no zero-point energy unless they say so. PET-MAD ran with D3 dispersion. The slab is Ru100, with its lowest 50 atoms held, in a cell of 1.69 nm² by 25 Å, with a dipole correction. Its k-mesh is 2×2 shifted for structures and 2×2 shifted for energies, which are extrapolated from a Gaussian smearing of 0.2 eV. Each energy had a search for lower electronic states. rev-vdW-DF2's also tested for a magnet, and the other methods have spin only where it found one. In a bond or a structure the slab's atoms are marked (s) and the layer's (l), and z is from the slab's highest atom under the layer alone. Atoms count as bonded within 1.22 times the sum of their covalent radii plus 0.1 Å, and hollows of different stacking aren't told apart. Wavenumbers are with the slab held still, so by the reduced mass the stretch of a bond to one of its atoms is too low, by up to about half where that atom is much the lighter. The layer is held still too, so the stretch of a heavy atom's bond to one of its light atoms can be several times too low. The layer's copies are spectators, and whatever the equation names is added to them. Every structure has that same count, which stay whole on the slab but are arranged anew, and its energy is taken against the layer alone, as its own search arranged it, which needn't be the lowest way. What is added can squeeze the spectators into the rest of a small cell, which can cost more than on a wide face at this coverage. Only a metal atom that is added, bare or in a complex, may bond to spectators, and not if one of its ligands is their like. Any other bond to one counts as another species, and so as another step. Whether such a layer would form, or last at a process's temperature, isn't tested here. Each reactant and product is at its lowest found, in a cell of its own with the whole layer.", "the_layer_alone_in_rev-vdW-DF2": {"copies_by_their_bonds": {"C to 1 Ru (×2); O to 1 Ru; O to 2 Ru": 1, "O to 2 Ru (×2)": 1, "C to 1 Ru (×2); O to 1 Ru (×2)": 1}}, "search": "The learned potential PET-MAD began 18 scans and 40 guesses with the bonds half made, tried tops in 112 further arrangements of the spectators, and refined the lowest. DFT tried 3 of its lowest paths, and a lower one may exist. Moves between sites, of the spectators too, are taken to be faster than the step.", "known_errors": ["Against 15 barriers of small molecules on Ru, Rh, Ir and NiAl, derived from measurements (three are those of functionals that match molecular beams, one of them RPBE), the mean absolute error was 0.41 eV (46% of the mean size) in rev-vdW-DF2, 0.50 (55%) in r²SCAN+rVV10, 0.35 (39%) in optB88-vdW and 0.16 (18%) in RPBE. On average rev-vdW-DF2 put the 7 from the gas 0.56 eV (77%) too low, the 5 splittings on the surface 0.29 eV (31%) too low and the 3 recombinations 0.28 eV (22%) too high. In rev-vdW-DF2, 29 differences between them of over 0.2 eV (0.87 on average) were 58% off, and 86% had the right sign. So rev-vdW-DF2 missed our pass mark (0.2 eV and 25%, with differences under 50% off and 85% right in sign). RPBE met it. Trends between faces are barely tested. No measured case had a halogen, a precursor or a large ligand, or was on Mo or a silicide.", "That check is of clean faces. Among spectators only two values were checked, water's binding among O on Ru and CO's barrier to burning among O on Rh (with 0.44 of a layer, against the measured 0.5), and the mean absolute error was 0.18 eV (20% of the mean size) in rev-vdW-DF2, 0.33 (37%) in r²SCAN+rVV10, 0.18 (21%) in optB88-vdW and 0.27 (30%) in RPBE. These are too few for a pass.", "A lower arrangement may exist. A fragment that is no step's reactant has seldom had such a start.", "Of 161 random states and tops on covered faces, a search twice as long from another seed found one lower by over 0.1 eV for 29 (18%), by 1.12 eV at most, and only a higher one for 25. It found one for 1 of the 2 that had none.", "In 14 random cases with no spin in the narrower cells, VASP's r²SCAN+rVV10 gave the saddles' heights over their two ends within 0.008 eV of this program's on average (1.0% of their mean size), and 0.04 eV at worst."], "outcome": "The top is a saddle that was converged on DFT's forces, with a negative curvature along its mode. DFT relaxations from its two sides gave the structures before and after it. Those could stop at 0.05 eV/Å, so either may be a shelf and no true minimum.", "top_above_the_reactants_eV": {"covered": {"rev-vdW-DF2": 1.16, "r²SCAN+rVV10": 1.18, "optB88-vdW": 1.21, "RPBE": 1.26, "range": "0.10 eV, 8% of their mean size (0.05 eV without RPBE)"}, "clean": {"rev-vdW-DF2": 0.84, "r²SCAN+rVV10": 0.86, "optB88-vdW": 0.89, "RPBE": 0.94}}, "top_above_the_free_molecule_eV": {"covered": {"rev-vdW-DF2": -0.53, "r²SCAN+rVV10": -0.65, "optB88-vdW": -0.38, "RPBE": 0.41, "range": "1.06 eV, 215% of their mean size (0.27 eV without RPBE)", "signs": "differ, but only by RPBE's"}, "clean": {"rev-vdW-DF2": -0.5, "r²SCAN+rVV10": -0.62, "optB88-vdW": -0.45, "RPBE": 0.09}}, "top_above_the_products_eV": {"covered": {"rev-vdW-DF2": 1.47, "r²SCAN+rVV10": 1.61, "optB88-vdW": 1.45, "RPBE": 1.38, "range": "0.23 eV, 16% of their mean size (0.16 eV without RPBE)"}, "clean": {"rev-vdW-DF2": 1.42, "r²SCAN+rVV10": 1.5, "optB88-vdW": 1.45, "RPBE": 1.45}}, "reaction_energy_eV": {"covered": {"rev-vdW-DF2": -0.32, "r²SCAN+rVV10": -0.43, "optB88-vdW": -0.24, "RPBE": -0.12, "range": "0.31 eV, 112% of their mean size (0.19 eV without RPBE)", "signs": "agree"}, "clean": {"rev-vdW-DF2": -0.58, "r²SCAN+rVV10": -0.64, "optB88-vdW": -0.56, "RPBE": -0.51}}, "rise_of_the_top_from_the_clean_face_eV": {"rev-vdW-DF2": -0.02, "r²SCAN+rVV10": -0.03, "optB88-vdW": 0.07, "RPBE": 0.32, "range": "0.35 eV, 318% of their mean size (0.10 eV without RPBE)", "signs": "too near zero to tell"}, "rates": {"about": "By transition-state theory, at kT/h over the highest in free energy of the top and the two sides, with no tunnelling, diffusion or count of equivalent paths. Where two fragments meet, a constant is per site, and is to be multiplied by both coverages. The adsorbate's atoms vibrate harmonically on a rigid slab, with imaginary modes and those under 50 cm⁻¹ raised to that, which understates the entropy of what is loosely bound. They leave out the layer's own vibrations and the entropy of its arrangements.", "°C": [200, 300, 400], "forward": {"rev-vdW-DF2_zero_point_change_to_the_top_eV": -0.18, "rev-vdW-DF2_prefactor_over_the_top_at_300_°C_per_s": "3.7e+12", "log10_rate_constant_per_s": {"rev-vdW-DF2": [2.1, 4.0, 5.3], "r²SCAN+rVV10": [1.8, 3.8, 5.1], "optB88-vdW": [1.6, 3.5, 4.9], "RPBE": [1.1, 3.1, 4.6], "range": [1.0, 0.9, 0.7], "range_without_RPBE": [0.5, 0.5, 0.4]}}, "backward": {"rev-vdW-DF2_zero_point_change_to_the_top_eV": -0.01, "rev-vdW-DF2_prefactor_over_the_top_at_300_°C_per_s": "2.0e+13", "log10_rate_constant_per_s": {"rev-vdW-DF2": [-2.3, 0.5, 2.4], "r²SCAN+rVV10": [-3.8, -0.7, 1.4], "optB88-vdW": [-2.1, 0.7, 2.6], "RPBE": [-1.3, 1.3, 3.1], "range": [2.5, 2.0, 1.7], "range_without_RPBE": [1.7, 1.4, 1.2]}}, "from_the_gas": {"about": "Of an ideal gas that is trapped at every collision, and then either leaves or takes this step, on 15 sites a nm². It assumes a free way to where the path begins, which may be a ready hole in the layer, so the real chance may be orders of magnitude lower.", "collisions_per_site_and_s_at_10_Pa": [20000.0, 18000.0, 16000.0], "log10_chance_per_collision_if_the_way_in_is_free": {"rev-vdW-DF2": [0.0, 0.0, 0.0], "r²SCAN+rVV10": [0.0, 0.0, 0.0], "optB88-vdW": [0.0, 0.0, -0.1], "RPBE": [-6.6, -5.9, -5.4], "range": [6.6, 5.9, 5.4], "range_without_RPBE": [0.0, 0.0, 0.1]}}}, "in_rev-vdW-DF2": {"apart": {"NH3*": "N to 1 Ru", "H*": "H to 3 Ru", "NH2*": "N to 2 Ru"}, "along_the_path": {"before": {"eV_against_the_top_on_the_structures_mesh": -1.14, "parting_N1–H2_Å": 1.02, "bonded": "N to 1 Ru"}, "top": {"eV_against_the_top_on_the_structures_mesh": 0.0, "parting_N1–H2_Å": 1.37, "bonded": "N to 2 Ru; H to 1 Ru"}, "after": {"eV_against_the_top_on_the_structures_mesh": -1.37, "parting_N1–H2_Å": 3.0, "bonded": "N to 2 Ru; H to 3 Ru"}}, "at_the_top": {"bonds_to_the_slab_Å": {"N1–Ru(s)": [2.18, 2.21], "H2–Ru(s)": [1.73]}, "own_bonds_Å": {"N1–H3": 1.02, "N1–H4": 1.03}, "bader_charge_e": -0.09, "bader_charges_e": {"N1": -0.99, "H2": 0.12, "H3": 0.39, "H4": 0.39}, "work_function_eV": {"the_layer_alone": 4.04, "with_it": 4.1}, "wavenumbers_cm-1": "1202i 83 223 315 435 569 917 1029 1483 1684 3337 3428", "to_the_nearest_spectators_Å": ["H2–H(l) 3.18", "H2–O(l) 3.32", "H3–H(l) 3.82"], "structure_Å": "N1 0.00 0.00 1.67; H2 -0.47 1.29 1.64; H3 0.80 0.22 2.27; H4 -0.71 -0.47 2.24; Ru(s) -0.69 1.17 -0.07; Ru(s) 0.58 -1.17 -0.06; H(l) -3.62 0.89 1.54; O(l) -2.32 4.04 1.88; H(l) 2.80 3.45 1.84"}}, "notes": ["Some of the clean face's values are from a cell of another width."], "doubts": ["The barrier to getting through the layer from the gas has no estimate here, and may be what limits this step."], "run_times": ["a search for a fragment's layers with the learned potential PET-MAD (240 atoms): 7,437 s on 16 vCPUs (AMD EPYC).", "anneals by molecular dynamics, and relaxations with a learned potential, and not DFT (142 atoms): 126 s on one shared H100.", "relaxations with a learned potential, and not DFT (142 atoms): 3 s on one shared H100.", "rev-vdW-DF2 relaxation of a slab in our DFT code, 4 runs (142 atoms): 330 to 714 s each on 16 vCPUs (AMD EPYC).", "rev-vdW-DF2 single point on a slab in our DFT code, with a search for lower electronic states, 4 runs (142 to 146 atoms): 78 to 1,053 s each on 16 vCPUs (AMD EPYC).", "a search for a fragment's poses with the learned potential PET-MAD (104 atoms): 125 s on 16 vCPUs (Intel Xeon).", "a search for a step's saddles with the learned potential PET-MAD, 2 runs (104 to 146 atoms): 1,583 to 2,677 s each on 16 vCPUs (Intel Xeon).", "a search for a fragment's poses among spectators with the learned potential PET-MAD (146 atoms): 1,042 s on 16 vCPUs (Intel Xeon).", "rev-vdW-DF2 search for a saddle and its ends in our DFT code, with the learned potential PET-MAD choosing the steps (146 atoms): 5,798 s on 16 vCPUs (Intel Xeon).", "r²SCAN+rVV10 single point on a slab in our DFT code, with a search for lower electronic states, 2 runs (142 to 146 atoms): 571 to 1,121 s each on 16 vCPUs (Intel Xeon).", "optB88-vdW single point on a slab in our DFT code, with a search for lower electronic states, 2 runs (142 to 146 atoms): 82 to 242 s each on 16 vCPUs (AMD EPYC, Intel Xeon).", "RPBE single point on a slab in our DFT code, with a search for lower electronic states, 2 runs (142 to 146 atoms): 64 to 88 s each on 16 vCPUs (AMD EPYC, Intel Xeon).", "rev-vdW-DF2 force constants of an adsorbate by finite differences in our DFT code (146 atoms): 935 s on 16 vCPUs (AMD EPYC)."]}